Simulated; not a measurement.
{"formula": "C20H16Br2CuN8O8", "space_group": "P-1", "property": "electric field gradients and quadrupole couplings", "method": {"name": "r²SCAN+rVV10", "program": "dft", "known_error": "In our tests on 74 crystals, none a known magnet or with a U, 83 quadrupole couplings lay typically 10% from the measured ones, but small ones can be far off, and in four salts with nearly degenerate d orbitals Fe's Mössbauer splittings were mostly 1.6 to 3 times too large."}, "notes": ["The gradients are for atoms at rest. Vzz is the tensor's principal value of largest size. A coupling is the size of eQVzz/h, for the isotope's tabulated quadrupole moment Q (Stone, IAEA, INDC(NDS)-0833, 2021). A site's number counts its element's sites in the structure's order.", "The gradients are those of the magnetic state, whose order, uneven filling of the orbitals or slight distortion can give a site a gradient or an asymmetry that the structure's symmetry forbids. Where it makes a site's atoms differ, the largest is given. An NQR line leaves out the hyperfine field of that order, which would split it.", "Our tests had no ²H, and no ¹⁴N in a molecule. Where water or a CH₃, NH₃ or NH₄ group turns, a measured coupling is an average, and can be far smaller.", "The remaining notes are on the crystal's structure and ground state.", "Without a U, the gap in r²SCAN+rVV10 of a compound with moments on an open d shell can be several times too narrow.", "r²SCAN+rVV10 can choose the wrong magnetic order, or give one to a crystal that really has none."], "caution": "Some of these results are doubtful; see the notes after them.", "structure": {"cell": {"a": 7.076, "b": 8.328, "c": 9.736, "alpha": 81.77, "beta": 82.57, "gamma": 88.56}, "sites": [["Cu", "1a", 0, 0, 0], ["C", "2i", 0.001, 0.3635, 0.708], ["C", "2i", 0.0833, 0.6542, 0.4044], ["C", "2i", 0.121, 0.0679, 0.2965], ["C", "2i", 0.178, 0.2661, 0.7429], ["C", "2i", 0.2661, 0.586, 0.4411], ["C", "2i", 0.2779, 0.0204, 0.3616], ["C", "2i", 0.291, 0.7724, 0.8463], ["C", "2i", 0.3013, 0.9273, 0.1613], ["C", "2i", 0.3462, 0.8477, 0.0404], ["C", "2i", 0.4609, 0.7034, 0.8778], ["O", "2i", 0.1987, 0.2382, 0.8705], ["O", "2i", 0.2838, 0.2185, 0.6434], ["O", "2i", 0.3071, 0.6272, 0.5599], ["O", "2i", 0.3735, 0.5031, 0.3695], ["N", "2i", 0.1367, 0.0098, 0.171], ["N", "2i", 0.2205, 0.8623, 0.9481], ["N", "2i", 0.3908, 0.9313, 0.2744], ["N", "2i", 0.4932, 0.7528, 0.0009], ["H", "2i", 0.0104, 0.7333, 0.4736], ["H", "2i", 0.0008, 0.139, 0.3329], ["H", "2i", 0.2191, 0.76, 0.7579], ["H", "2i", 0.3174, 0.0459, 0.4596], ["H", "2i", 0.4334, 0.5768, 0.5815], ["H", "2i", 0.3852, 0.2628, 0.9487], ["H", "2i", 0.4405, 0.3729, 0.1775], ["H", "2i", 0.5205, 0.8756, 0.2959], ["Br", "2i", 0.0877, 0.4989, 0.1608]], "relaxed_in": "r²SCAN+rVV10", "starting_structure": "a measured one from the Crystallography Open Database"}, "values": {"sites": {"Cu": {"Vzz_1e21_V_per_m2": -10.6, "asymmetry": 0.13, "Vzz_axis": "at 89° to its shortest bond (to N)", "isotope": "63Cu", "quadrupole_coupling_size_MHz": 56.5, "highest_NQR_line_MHz": 28.4}, "C1": {"Vzz_1e21_V_per_m2": -3.79, "asymmetry": 0.07}, "C2": {"Vzz_1e21_V_per_m2": 1.92, "asymmetry": 0.66}, "C3": {"Vzz_1e21_V_per_m2": -2.04, "asymmetry": 0.07}, "C4": {"Vzz_1e21_V_per_m2": 3.34, "asymmetry": 0.05}, "C5": {"Vzz_1e21_V_per_m2": 3.41, "asymmetry": 0.86}, "C6": {"Vzz_1e21_V_per_m2": -2.45, "asymmetry": 0.36}, "C7": {"Vzz_1e21_V_per_m2": -2.24, "asymmetry": 0.09}, "C8": {"Vzz_1e21_V_per_m2": -1.01, "asymmetry": 0.48}, "C9": {"Vzz_1e21_V_per_m2": -0.84, "asymmetry": 0.76}, "C10": {"Vzz_1e21_V_per_m2": -2.72, "asymmetry": 0.28}, "O1": {"Vzz_1e21_V_per_m2": -14.0, "asymmetry": 0.44, "isotope": "17O", "quadrupole_coupling_size_MHz": 8.64, "highest_NQR_line_MHz": 2.5}, "O2": {"Vzz_1e21_V_per_m2": -12.4, "asymmetry": 0.5, "isotope": "17O", "quadrupole_coupling_size_MHz": 7.66, "highest_NQR_line_MHz": 2.2}, "O3": {"Vzz_1e21_V_per_m2": 12.4, "asymmetry": 0.22, "isotope": "17O", "quadrupole_coupling_size_MHz": 7.65, "highest_NQR_line_MHz": 2.27}, "O4": {"Vzz_1e21_V_per_m2": -13.4, "asymmetry": 0.35, "isotope": "17O", "quadrupole_coupling_size_MHz": 8.27, "highest_NQR_line_MHz": 2.42}, "N1": {"Vzz_1e21_V_per_m2": -4.05, "asymmetry": 0.86, "isotope": "14N", "quadrupole_coupling_size_MHz": 2.0, "highest_NQR_line_MHz": 1.93}, "N2": {"Vzz_1e21_V_per_m2": -3.92, "asymmetry": 0.85, "isotope": "14N", "quadrupole_coupling_size_MHz": 1.94, "highest_NQR_line_MHz": 1.86}, "N3": {"Vzz_1e21_V_per_m2": -3.65, "asymmetry": 0.97, "isotope": "14N", "quadrupole_coupling_size_MHz": 1.8, "highest_NQR_line_MHz": 1.79}, "N4": {"Vzz_1e21_V_per_m2": 3.46, "asymmetry": 0.99, "isotope": "14N", "quadrupole_coupling_size_MHz": 1.71, "highest_NQR_line_MHz": 1.7}, "H1": {"Vzz_1e21_V_per_m2": 2.88, "asymmetry": 0.07, "isotope": "2H", "quadrupole_coupling_size_MHz": 0.199, "highest_NQR_line_MHz": 0.153}, "H2": {"Vzz_1e21_V_per_m2": 3.03, "asymmetry": 0.1, "isotope": "2H", "quadrupole_coupling_size_MHz": 0.21, "highest_NQR_line_MHz": 0.163}, "H3": {"Vzz_1e21_V_per_m2": 3.03, "asymmetry": 0.09, "isotope": "2H", "quadrupole_coupling_size_MHz": 0.21, "highest_NQR_line_MHz": 0.162}, "H4": {"Vzz_1e21_V_per_m2": 2.89, "asymmetry": 0.09, "isotope": "2H", "quadrupole_coupling_size_MHz": 0.2, "highest_NQR_line_MHz": 0.155}, "H5": {"Vzz_1e21_V_per_m2": 2.34, "asymmetry": 0.18, "isotope": "2H", "quadrupole_coupling_size_MHz": 0.161, "highest_NQR_line_MHz": 0.128}, "H6": {"Vzz_1e21_V_per_m2": 2.42, "asymmetry": 0.17, "isotope": "2H", "quadrupole_coupling_size_MHz": 0.167, "highest_NQR_line_MHz": 0.132}, "H7": {"Vzz_1e21_V_per_m2": 2.83, "asymmetry": 0.1, "isotope": "2H", "quadrupole_coupling_size_MHz": 0.196, "highest_NQR_line_MHz": 0.152}, "H8": {"Vzz_1e21_V_per_m2": 2.16, "asymmetry": 0.19, "isotope": "2H", "quadrupole_coupling_size_MHz": 0.149, "highest_NQR_line_MHz": 0.119}, "Br": {"Vzz_1e21_V_per_m2": 76.5, "asymmetry": 0.32, "isotope": "79Br", "quadrupole_coupling_size_MHz": 571, "highest_NQR_line_MHz": 290}}}, "ground_state": {"method": "r²SCAN+rVV10", "program": "dft", "energy_above_hull_meV_per_atom": 239, "magnetic_order": "ferromagnetic", "kind_of_order_is_decided_in_this_method": false}, "notes_on_the_results": {"notes": ["By Löwdin's projections, Cu's d orbitals hold 9.30 electrons, and dxy + dx²−y² − (dxz + dyz)/2 − dz² is −0.58, with z along the axis of Vzz. These counts move charge from anions to cations, so they compare only between sites with like neighbours, and to about 0.03 electron. A positive imbalance makes Vzz more positive, but uneven p orbitals, which aren't counted, often outweigh it.", "Where the asymmetry is near 1, Vzz's sign and axis say little.", "The remaining notes are on the crystal's structure and ground state.", "Its volume ends 6% smaller than in the measured structure from which it began. The calculation leaves out thermal and zero-point expansion.", "The magnetic order is undecided, since the lowest states are too close to rank with confidence. The spins lie 7.1 Å or more apart and hardly couple, so they would be paramagnetic at all but the lowest temperatures."]}, "run_times": {"this_property": ["r²SCAN+rVV10 single point with electric field gradients (55 atoms, 96 k-points, spin-polarised): 2.4 min on 16 vCPUs (AMD EPYC).", "r²SCAN+rVV10 single point (55 atoms, 96 k-points, spin-polarised): 2.4 min on 16 vCPUs (AMD EPYC).", "Together these used 76 vCPU-minutes."]}}